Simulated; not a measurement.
{"formula": "GeO", "space_group": "Pca2_1", "property": "point defect", "of": {"defect": "S on O's site"}, "method": {"name": "r²SCAN+rVV10 supercell at one k-point, searched from several starting structures in PBEsol, corrected for its size, and set against HSE06's band edges", "program": "VASP 6.6.1, with our DFT code for the band edges and the permittivity, and pydefect 0.10.1 for the correction"}, "notes": ["Charges from +2 to −2 were calculated, in a supercell of 64 atoms whose images lie 10.5 Å apart. There, at one mean-value k-point, away from Γ, VASP relaxed 17 defect structures with PBEsol, and then, with r²SCAN+rVV10, the best at each charge that the defect held. A relaxation stops, often at its first step in the second functional, once it is predicted to gain under 4 meV more in the first or 8 meV in the second, and that gain is counted. One that runs out of steps may have up to 50 meV left. The size correction (after Kumagai and Oba) uses a static permittivity of 8.1 to 11.7 by axis.", "An electron that might trap itself beside it wasn't sought. Only the nearest neighbours are listed, so longer bonds may be left out. HSE06 often makes so wide a gap too narrow, by a few tenths of an eV or, in the widest, by over 2 eV, so levels may lie further from one edge or both than is given, and one just inside the true gap may be missed. The edges' error also passes into the formation energies of charged states, and of those with a shallow or localised carrier.", "The remaining notes are on the crystal's structure and ground state.", "The gap in r²SCAN+rVV10 is typically 20 to 30% too narrow, by our tests."], "caution": "Some of these results are doubtful; see the notes after them.", "structure": {"cell": {"a": 5.054, "b": 5.268, "c": 4.739}, "sites": [["Ge", "4a", 0.0372, 0.22, 0], ["O", "4a", 0.1232, 0.0951, 0.369]], "relaxed_in": "r²SCAN+rVV10", "starting_structure": "a guess, made by putting other elements into another crystal's structure, and relaxing or resizing it with learned potentials"}, "values": {"host_band_gap_eV": 2.71, "stable_charges": [0, -2], "further_charges_may_be_stable": true, "transition_levels": [{"charges": "0/-2", "above_valence_band_eV": 2.23, "below_conduction_band_eV": 0.48}], "formation_energy_with_fermi_level_at_valence_band_top_eV": {"0": 0.61, "-2": 5.08}, "formation_energy_with_fermi_level_in_mid_gap_eV": 0.61, "growth_for_these_energies": {"favours_the_defect": "most", "chemical_potentials_from_elements_at_0_K_eV": {"S": -0.6, "O": -2.85}, "in_equilibrium_with": ["the phases into which the crystal would decompose, in its place", "solid GeO₂ from the Materials Project", "solid GeS₂ from the Materials Project"]}}, "ground_state": {"method": "r²SCAN+rVV10", "program": "our DFT code", "energy_above_hull_meV_per_atom": 170, "magnetic_order": "none"}, "notes_on_the_results": {"notes": ["Aligned by the mean electrostatic potential, HSE06's valence-band top lies 0.26 eV below r²SCAN+rVV10's, and its conduction-band bottom 0.29 eV above r²SCAN+rVV10's, whose gap is 2.16 eV with the supercell's settings. Unless it is said below, a deep level stays put while those edges move, so its depth changes by that edge's shift.", "The level (0/−2) is where those two charges cross, but the charge −1 may be stable between them, since its hole might trap itself in so polar a crystal, and no distortion that would trap it was calculated. The charge of 0 may not be stable at all, since the state at a charge of −1 may lie lower.", "At a charge of 0, it has 3 Ge at 2.35 to 2.41 Å and 1 O at 2.86 Å, where O had 3 Ge at 1.92 to 1.95 Å and 1 O at 2.69 Å, and lies 0.6 Å off the site. At a charge of −2, it has 2 Ge at 2.27 to 2.30 Å, where O had 3 Ge at 1.92 to 1.95 Å (of which 1 Ge is now 3.06 Å away), and one Ge atom has moved 1.3 Å away from the defect's site.", "These energies put the crystal 170 meV per atom above its competing phases of other formulas, so it is taken as level with them, which narrows the chemical potentials' range or fixes them.", "These further numbers aren't settled. With a calculated band mass of 1 free-electron masses, a hydrogen-like model would bind the hole at a charge of −1 by roughly 0.55 eV, though it doesn't hold for so tight an orbit.", "O₂ is taken as no richer than at 1000 K and 1 bar, and all else is at 0 K. With the Fermi level less than 0.17 eV below the conduction-band bottom its energy is below zero, so it would form until it had pushed the Fermi level back. No growth is in equilibrium with so unstable a crystal. Its own atoms' chemical potentials are on average 0.17 eV higher than those that are used, and one element's may be many times that, which would shift the formation energies, but not the levels."], "on_the_method": {"known_error": "This sort of defect wasn't checked systematically, but donors' levels deeper than 0.1 eV were 0.4 eV from measured ones on average, and anion vacancies' 0.6 eV; formation energies were 0.5 eV off for Schottky and Frenkel pairs, nearly all in halides, and a like calculation of neutral oxygen vacancies was 0.8 eV off."}}, "run_times": {"this_property": ["Our DFT code, r²SCAN single point, 2 runs (8 atoms): 8 s (96 k-points) and 16 s (300 k-points) on 4 vCPUs (AMD EPYC).", "Our DFT code, r²SCAN single point with band energies, 2 runs (8 atoms, 96 k-points): 10 s (bands at 21 k-points) and 19 s (bands at 114 k-points) on 4 vCPUs (AMD EPYC).", "Our DFT code, HSE06 single point with band energies (8 atoms, 5×5×5 k-mesh, bands at 2 k-points): 34 s on 16 vCPUs (AMD EPYC).", "Our DFT code, r²SCAN single point with band energies (8 atoms, 192 k-points, bands at 4 k-points): 9 s on 4 vCPUs (AMD EPYC).", "Our DFT code, r²SCAN DFPT Γ-point phonons, permittivity and Born charges with their ground state (8 atoms, 108 k-points, further k-points of its own for the field's response): 20 s on 16 vCPUs (AMD EPYC).", "pydefect, finite-size charge corrections, 14 runs: 2 to 3 s each on 4 vCPUs (AMD EPYC), summing to 33 s.", "Its runs, timed or not, include those on the perfect crystal, and any on an element, but not those behind its hull of competing phases."]}}